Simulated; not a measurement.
{"formula": "Cd2GeSiAs4", "space_group": "I-4", "property": "point defect", "of": {"defect": "As vacancy"}, "method": {"name": "DD-RSH-CAM supercell at one k-point, with the atoms held where r²SCAN+rVV10 left them after a search in PBEsol, and corrected for its size", "program": "VASP 6.6.1, with our DFT code for the band gap and the permittivities, and pydefect 0.10.1 for the correction", "known_error": "Seven anion vacancies' levels were 0.2 eV from measured ones on average."}, "notes": ["Charges from +3 to −3 were calculated, in a supercell of 48 atoms whose images lie 10.9 Å apart. There, at one mean-value k-point, away from Γ, VASP relaxed 20 defect structures with PBEsol, and then, with r²SCAN+rVV10, the best at each charge that the defect held. A relaxation stops, often at its first step in the second functional, once it is predicted to gain under 4 meV more in the first or 8 meV in the second, and that gain is counted. One that runs out of steps may have up to 50 meV left. The size correction (after Kumagai and Oba) uses a static permittivity of 14.9 to 15.0 by axis.", "Only the nearest neighbours are listed, so longer bonds may be left out."], "caution": "The crystal's structure or ground state is in some doubt; see the notes after the results.", "structure": {"cell": {"a": 5.927, "c": 11.061}, "sites": [["Cd", "2a", 0, 0, 0], ["Cd", "2c", 0, 0.5, 0.25], ["Ge", "2b", 0, 0, 0.5], ["Si", "2d", 0, 0.5, 0.75], ["As", "8g", 0.2158, 0.2557, 0.6278]], "relaxed_in": "r²SCAN+rVV10", "starting_structure": "a calculated one from the Open Quantum Materials Database"}, "values": {"host_band_gap_eV": 1.09, "stable_charges": [1, -1], "further_charges_may_be_stable": true, "transition_levels": [{"charges": "+1/-1", "above_valence_band_eV": 0.42, "below_conduction_band_eV": 0.68}]}, "ground_state": {"method": "r²SCAN+rVV10", "program": "our DFT code", "energy_above_hull_meV_per_atom": 0, "magnetic_order": "none"}, "notes_on_the_results": {"notes": ["VASP then ran DD-RSH-CAM on five of the defect's structures and on the perfect cell, with the atoms held. Those are the states that were stable in r²SCAN or might become so, and the hybrid hasn't tested any other charge. The valence-band top is the perfect cell's highest level, moved by r²SCAN's step from its k-point to the true top, and the gap of 1.1 eV is DD-RSH-CAM's by our DFT code. DD-RSH-CAM's share of exact exchange falls from 100% at short range to 8% at long range, which is the inverse of the crystal's electronic permittivity, and is half way between at 0.4 Å.", "As the Fermi level rises through the gap, the defect's charge goes from +1 to −1. (+1/−1) lies 0.42 eV above the valence-band top and 0.68 eV below the conduction-band bottom. It takes more than one electron at once, but there the charge 0 lies 0.05 eV higher, so near that a negative U isn't shown.", "Counting from the valence-band top, the study from r²SCAN+rVV10's energies, in HSE06's gap of 1.0 eV, has (+1/−1) at 0.28 eV. That puts (+1/−1) 0.73 eV below HSE06's conduction-band bottom.", "At a charge of +1, its nearest Si (at first 2.36 Å away) moves about 0.3 Å outwards, its nearest Ge (at first 2.44 Å away) moves about 0.45 Å inwards, and its 2 nearest Cd (at first 2.64 Å away) move about 0.2 Å outwards. At a charge of −1, one Cd atom nearby moves 1.6 Å towards the site, and then has 1 Si at 2.66 Å, 1 Ge at 2.84 Å, 2 As at 2.94 Å and 1 Cd at 3.57 Å.", "The remaining notes are on the crystal's structure and ground state.", "At its size, the gap in r²SCAN+rVV10 is typically 20 to 40% too narrow, by our tests, and can be under half the real one."]}, "run_times": {"this_property": ["Our DFT code, r²SCAN DFPT permittivity and Born charges with their ground state (8 atoms, 200 k-points, further k-points of its own for the field's response): 1.8 min on 16 vCPUs (AMD EPYC).", "Our DFT code, RPA@r²SCAN dielectric matrix at one q-point with its ground state (8 atoms, 4 k-points, 811 empty bands, 150 eV screening cutoff): 14 s on 16 vCPUs (AMD EPYC).", "Our DFT code, DD-RSH-CAM single point (8 atoms, 75 k-points): 47 s on 16 vCPUs (AMD EPYC).", "Our DFT code, DD-RSH-CAM's screened stand-in single point with band energies (8 atoms, 75 k-points, bands at 2 k-points): 77 s on 16 vCPUs (AMD EPYC).", "Our DFT code, r²SCAN single point, 2 runs (8 atoms): 8 s (4×4×4 k-mesh) and 16 s (200 k-points) on 4 vCPUs (AMD EPYC).", "Our DFT code, r²SCAN single point with band energies, 3 runs (8 atoms): from 13 s (128 k-points, bands at 3 k-points) to 30 s (128 k-points, bands at 97 k-points) on 4 vCPUs (AMD EPYC), summing to 56 s.", "Our DFT code, HSE06 single point with band energies (8 atoms, 75 k-points, bands at 2 k-points): 71 s on 16 vCPUs (AMD EPYC).", "Our DFT code, r²SCAN DFPT Γ-point phonons, permittivity and Born charges with their ground state (8 atoms, 200 k-points, further k-points of its own for the field's response): 2.4 min on 16 vCPUs (AMD EPYC).", "pydefect, finite-size charge corrections, 27 runs: 2 to 3 s each on 4 vCPUs, summing to 65 s.", "Its runs, timed or not, include those on the perfect crystal, and the semilocal search for the defect's structures."]}}